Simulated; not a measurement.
{"step": "Mo((CH3)3CN)2Cl2* + BH2* → Mo((CH3)3CN)2Cl* + BH2Cl*", "face": "Mo(110)", "about": "Part of a network of reactions for the thermal atomic layer deposition of Mo on itself. The slab was cut from the crystal at rev-vdW-DF2's lattice (a = 3.149 Å), and is 6.7 Å thick, with its lowest 50% of atoms held. In rev-vdW-DF2's tests of this slab with Cl, CO and an adatom, a finer k-mesh than the energies' moved an energy of adsorption by up to 0.03 eV (1.5%), a wider cell (where the site was the same) by 0.02 eV (0.8%), and more held layers by 0.02 eV (0.9%), where the percentages are of those energies' mean size. ", "method": "Plane-wave PAW DFT in our DFT code. rev-vdW-DF2 made the structures and vibrations, from starts that learned potentials proposed, and r²SCAN+rVV10, optB88-vdW and RPBE are single points on those structures. optB88-vdW is close kin to rev-vdW-DF2, so their agreement shows little, and RPBE has no dispersion, so it binds large fragments too weakly. A star marks what is adsorbed. Each fragment is alone in its cell on a clean face, where a film that grows is crowded and rough. Energies are electronic, with no zero-point energy unless they say so. The slab is Mo100, with its lowest 50 atoms held, in a cell of 1.75 nm² by 25 Å, with a dipole correction. Its k-mesh is 2×2 shifted for structures and 3×3 for energies, which are extrapolated from a Gaussian smearing of 0.2 eV. Each energy had a search for lower electronic states. rev-vdW-DF2's also tested for a magnet, and the other methods have spin only where it found one. Wavenumbers are with the slab held still, so by the reduced mass the stretch of a bond to one of its atoms is too low, by up to about half where that atom is much the lighter. Reactants and products are each at their lowest found, and apart, from runs that aren't among those timed here. For a metal complex that any cycle doses, a whole silane, H2, O2, O3 and N2O, that is only among the forms in which it lands from the gas. Atoms count as bonded within 1.22 times the sum of their covalent radii plus 0.1 Å, and hollows of different stacking aren't told apart.", "search": "The learned potential PET-MAD began 18 scans and 40 guesses with the bonds half made, and refined the lowest, which it also tried at 24 other places. Another learned potential climbed from 32 copies of the lowest tops. A second search began from a low pose of Mo((CH3)3CN)2Cl2* that DFT had relaxed. DFT tried 2 of the lowest paths, and a lower one may exist. Moves between sites and conformers are taken to be faster than the step. One calculator jumped between all these structures, which is the likely cause of any warning on its trajectory's energy.", "known_errors": ["Against 15 barriers of small molecules on Ru, Rh, Ir and NiAl, derived from measurements (three are those of functionals that match molecular beams, one of them RPBE), the mean absolute error was 0.41 eV (46% of the mean size) in rev-vdW-DF2, 0.50 (55%) in r²SCAN+rVV10, 0.35 (39%) in optB88-vdW and 0.16 (18%) in RPBE. On average rev-vdW-DF2 put the 7 from the gas 0.56 eV (77%) too low, the 5 splittings on the surface 0.29 eV (31%) too low and the 3 recombinations 0.28 eV (22%) too high. In rev-vdW-DF2, 29 differences between them of over 0.2 eV (0.87 on average) were 58% off, and 86% had the right sign. So rev-vdW-DF2 missed our pass mark (0.2 eV and 25%, with differences under 50% off and 85% right in sign). RPBE met it. Trends between faces are barely tested. No measured case had a halogen, a precursor or a large ligand, or was on Mo or a silicide.", "In all 26 whole reactions that were checked against tabulated enthalpies (of metal halides, carbonyls and RuO₄), all four methods put the way from the gaseous precursor to the film too far uphill, by a mean 1.6 to 1.9 eV a molecule (47% to 57% of the mean size). Their spread doesn't show this error, and how it's shared among the steps is unknown.", "A random 162 steps were searched again on PET-MAD alone, about three times as hard and from another seed. In rev-vdW-DF2 its top was over 0.1 eV lower (about 14% of a typical barrier) in 24, and that much higher in 11. Only 10 of the lower ones were converged saddles that lead to the products, and those were at most 0.5 eV lower.", "As a test of the program alone, VASP made r²SCAN+rVV10 single points on the same structures for 1099 steps of smaller fragments without spin. Its barriers differed from our DFT code's by a mean 0.004 eV (0.6% of their mean size), and by at most 0.03."], "outcome": "The top is a saddle that was converged on DFT's forces, with a negative curvature along its mode. DFT relaxations from its two sides gave the structures before and after it. Those could stop at 0.05 eV/Å, so either may be a shelf and no true minimum.", "top_above_the_reactants_eV": {"rev-vdW-DF2": 0.93, "r²SCAN+rVV10": 1.02, "optB88-vdW": 0.98, "RPBE": 1.29, "range": "0.36 eV, 34% of their mean size (0.09 eV without RPBE)"}, "reaction_energy_eV": {"rev-vdW-DF2": 0.76, "r²SCAN+rVV10": 0.87, "optB88-vdW": 0.82, "RPBE": 0.71, "range": "0.16 eV, 20% of their mean size (0.11 eV without RPBE)", "signs": "agree"}, "rates": {"about": "By transition-state theory, at kT/h over the highest in free energy of the top and the two sides, with no tunnelling, diffusion or count of equivalent paths. Where two fragments meet, a constant is per site, and is to be multiplied by both coverages. The adsorbate's atoms vibrate harmonically on a rigid slab, with imaginary modes and those under 50 cm⁻¹ raised to that, which understates the entropy of what is loosely bound.", "°C": [200, 300, 400], "forward": {"rev-vdW-DF2_zero_point_change_to_the_top_eV": -0.01, "rev-vdW-DF2_prefactor_over_the_top_at_300_°C_per_s": "1.0e+12", "log10_rate_constant_per_s": {"rev-vdW-DF2": [2.2, 3.9, 5.1], "r²SCAN+rVV10": [1.3, 3.2, 4.5], "optB88-vdW": [1.7, 3.5, 4.8], "RPBE": [-1.6, 0.8, 2.5], "range": [3.8, 3.1, 2.6], "range_without_RPBE": [0.9, 0.7, 0.6]}}, "backward": {"rev-vdW-DF2_zero_point_change_to_the_top_eV": -0.04, "rev-vdW-DF2_prefactor_over_the_top_at_300_°C_per_s": "1.8e+12", "log10_rate_constant_per_s": {"rev-vdW-DF2": [10.8, 11.1, 11.3], "r²SCAN+rVV10": [11.0, 11.3, 11.4], "optB88-vdW": [10.9, 11.2, 11.4], "RPBE": [6.5, 7.5, 8.3], "range": [4.5, 3.8, 3.1], "range_without_RPBE": [0.2, 0.2, 0.1]}}}, "in_rev-vdW-DF2": {"apart": {"Mo((CH3)3CN)2Cl2*": "Mo to 3 Mo; N to 1 Mo (×2); Cl to 3 Mo (×2)", "BH2*": "B to 4 Mo; H to 1 Mo (×2)", "Mo((CH3)3CN)2Cl*": "Mo to 4 Mo; N to 1 Mo; N to 2 Mo; Cl to 2 Mo", "BH2Cl*": "B to 3 Mo; H to 1 Mo (×2); Cl to 1 Mo"}, "along_the_path": {"before": {"eV_against_the_top_on_the_structures_mesh": -0.7, "parting_Mo1–Cl30_Å": 2.57, "forming_Cl30–B32_Å": 3.45, "bonded": "Mo to 4 Mo; H to 1 Mo (×3); N to 2 Mo (×2); Cl to 2 Mo; Cl to 1 Mo; B to 4 Mo"}, "top": {"eV_against_the_top_on_the_structures_mesh": 0.0, "parting_Mo1–Cl30_Å": 3.2, "forming_Cl30–B32_Å": 2.17, "bonded": "Mo to 4 Mo; N to 2 Mo (×2); Cl to 1 Mo; Cl to 2 Mo; B to 3 Mo; H to 1 Mo (×2)"}, "after": {"eV_against_the_top_on_the_structures_mesh": -0.09, "parting_Mo1–Cl30_Å": 3.82, "forming_Cl30–B32_Å": 1.92, "bonded": "Mo to 4 Mo; N to 2 Mo (×2); Cl to 1 Mo; Cl to 2 Mo; B to 3 Mo; H to 1 Mo (×2)"}}, "at_the_top": {"bonds_to_the_slab_Å": {"Mo1–Mo(s)": [2.44, 2.65, 3.0, 3.06], "N15–Mo(s)": [2.08, 2.33], "N29–Mo(s)": [2.08, 2.36], "Cl30–Mo(s)": [2.58], "Cl31–Mo(s)": [2.56, 2.96], "B32–Mo(s)": [2.27, 2.3, 2.36], "H33–Mo(s)": [2.11], "H34–Mo(s)": [2.02]}, "own_bonds_Å": {"C2–C6": 1.53, "C6–C7": 1.54, "C6–C11": 1.53, "Mo1–N15": 2.0, "C6–N15": 1.51, "C16–C20": 1.54, "C20–C21": 1.53, "C20–C25": 1.53, "Mo1–N29": 2.0, "C20–N29": 1.5, "Mo1–Cl31": 2.56, "Cl30–B32": 2.17, "B32–H33": 1.25, "B32–H34": 1.26}, "bader_charge_e": -2.39, "bader_charges_e": {"Mo1": 1.02, "C2": -0.07, "C6": 0.33, "C7": 0.01, "C11": 0.01, "N15": -1.17, "C16": -0.01, "C20": 0.33, "C21": 0.01, "C25": -0.01, "N29": -1.18, "Cl30": -0.57, "Cl31": -0.62, "B32": 0.69}, "work_function_eV": {"clean": 4.84, "with_it": 3.83}, "d_band_centre_of_the_bonded_atoms_when_clean_eV": -0.2, "largest_move_of_a_slab_atom_Å": 0.28, "wavenumbers_cm-1": "203i 58 61 71 79 92 102 110 122 130 135 155 160 165 182 194 197 210 218 230 241 252 275 278 297 323 332 343 372 373 381 389 398 437 476 476 502 511 576 588 594 748 760 761 811 864 872 877 886 894 896 903 929 973 979 998 1005 1094 1126 1130 1181 1185 1200 1202 1285 1307 1325 1342 1351 1365 1375 1387 1396 1411 1417 1424 1432 1436 1439 1445 1449 1471 2054 2158 2594 2734 2756 2881 2883 2917 2921 2956 2962 2979 2982 2987 2988 3018 3024 3036 3038 3047", "structure_Å": "Mo1 0.00 0.00 2.03; C2 -4.23 0.56 2.73; H3 -4.09 1.60 2.35; H4 -4.81 -0.08 2.00; H5 -4.88 0.62 3.61; C6 -2.89 -0.10 3.05; C7 -2.24 0.74 4.17; H8 -2.86 0.71 5.07; H9 -1.24 0.35 4.45; H10 -2.12 1.78 3.85; C11 -3.16 -1.52 3.54; H12 -2.24 -2.02 3.87; H13 -3.60 -2.14 2.73; H14 -3.87 -1.51 4.38; N15 -1.99 -0.10 1.84; C16 0.66 -1.94 4.35; H17 1.38 -1.10 4.32; H18 0.88 -2.54 5.24; H19 -0.36 -1.54 4.47; C20 0.78 -2.80 3.08; C21 2.19 -3.39 3.06; H22 2.30 -4.16 2.25; H23 2.96 -2.61 2.92; H24 2.39 -3.93 3.99; C25 -0.23 -3.94 3.11; H26 -0.03 -4.66 2.27; H27 -0.12 -4.55 4.02; H28 -1.27 -3.60 3.03; N29 0.54 -1.92 1.88; Cl30 3.04 0.81 2.61; Cl31 0.18 2.53 2.40; B32 4.75 -0.11 1.64; H33 5.72 0.51 2.12; H34 4.59 -1.31 2.01; Mo(s) -1.16 -1.61 0.28; Mo(s) -2.13 0.97 0.06; Mo(s) 1.55 -1.67 0.08; Mo(s) 0.68 1.02 -0.09; Mo(s) 3.36 0.95 0.05; Mo(s) -0.30 3.54 0.09; Mo(s) 4.29 -1.65 0.04; Mo(s) 6.09 0.93 0.08"}}, "notes": ["Whatever has over nine atoms other than H is in a wider cell than the rest. Each energy is taken against its own cell's clean slab."], "run_times": ["a search for a fragment's poses with the learned potential PET-MAD (131 atoms): 2,173 s on 16 vCPUs (AMD EPYC).", "a search for a step's saddles with the learned potential PET-MAD, 2 runs (134 atoms): 1,644 to 2,024 s each on 16 vCPUs (AMD EPYC).", "rev-vdW-DF2 search for a saddle and its ends in our DFT code, with the learned potential PET-MAD choosing the steps, 2 runs (134 atoms): 2,044 to 3,955 s each on 16 vCPUs (AMD EPYC).", "rev-vdW-DF2 relaxation of a slab in our DFT code (100 atoms): 112 s on 16 vCPUs (AMD EPYC).", "rev-vdW-DF2 single point on a slab in our DFT code, with a search for lower electronic states, 2 runs (100 atoms): 64 to 610 s each on 16 vCPUs (AMD EPYC).", "r²SCAN+rVV10 single point on a slab in our DFT code, with a search for lower electronic states, 2 runs (100 to 134 atoms): 253 to 438 s each on 16 vCPUs (AMD EPYC).", "optB88-vdW single point on a slab in our DFT code, with a search for lower electronic states, 2 runs (100 to 134 atoms): 78 to 141 s each on 16 vCPUs (AMD EPYC).", "RPBE single point on a slab in our DFT code, with a search for lower electronic states, 2 runs (100 to 134 atoms): 63 to 314 s each on 16 vCPUs (AMD EPYC, Intel Xeon).", "searches for saddles and their ends with a learned potential, and not DFT (134 atoms): 29 s on one shared H100.", "a run of our DFT code that needed more memory (134 atoms): 282 s on 16 vCPUs (AMD EPYC).", "rev-vdW-DF2 single point on a slab in our DFT code, with a search for lower electronic states (134 atoms): 703 s on 32 vCPUs (Intel Xeon).", "rev-vdW-DF2 force constants of an adsorbate by finite differences in our DFT code, 6 runs (134 atoms): 1,270 to 3,591 s each on 16 vCPUs (AMD EPYC, Intel Xeon)."]}